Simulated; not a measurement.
{"formula": "ZnInAlTe3Se", "space_group": "P1", "property": "surface energy and band edges", "of": {"face": "(0 1 0)", "terminations": ["Te, with Zn at 0.86 Å beneath it as cut", "Te, with Al at 0.84 Å beneath it as cut"]}, "method": {"name": "r²SCAN+rVV10 on a slab", "program": "dft"}, "notes": ["The cut breaks 2.5 Al–Te (2.63 Å) and 2.5 Zn–Te (2.67 Å) bonds per nm², for the two new faces together.", "The slab's two sides differ, so its energy and stress are their means, and any pair of numbers is in the order of the terminations.", "The slab is bare and stoichiometric. A learned potential (PET-OMat) chose its cut.", "The values leave out spin–orbit coupling.", "The remaining notes are on the crystal's structure and ground state.", "The gap in r²SCAN+rVV10 is typically 20 to 30% too narrow, by our tests.", "With spin–orbit coupling a gap in r²SCAN+rVV10 is usually too narrow, so it needn't be nearer the real one than the gap without."], "caution": "Some of these results are doubtful; see the notes after them.", "structure": {"cell": {"a": 5.923, "b": 5.919, "c": 7.312, "alpha": 66.11, "beta": 66.42, "gamma": 89.5}, "sites": [["Zn", "1a", 0, 0, 0], ["In", "1a", 0.7546, 0.2362, 0.4863], ["Al", "1a", 0.5191, 0.4771, 0.0029], ["Te", "1a", 0.1608, 0.6351, 0.2533], ["Te", "1a", 0.3626, 0.401, 0.7401], ["Te", "1a", 0.9152, 0.8378, 0.7411], ["Se", "1a", 0.6182, 0.1055, 0.2369]], "relaxed_in": "r²SCAN+rVV10", "starting_structure": "a calculated one from the Open Quantum Materials Database", "slab": {"atoms": 28, "thickness_A": 21.3, "surface_cell": {"a": 5.92, "b": 7.31, "gamma": 113.6}}}, "values": {"mean_surface_energy_J_per_m2": null, "ionisation_energy_eV": null, "electron_affinity_eV": null}, "ground_state": {"method": "r²SCAN+rVV10", "program": "dft", "energy_above_hull_meV_per_atom": 32, "magnetic_order": "none"}, "notes_on_the_results": {"notes": ["As cut, the slab has an electric field inside, from a polar cut or from charge that passes between its sides, and it wasn't relaxed. Another termination of this face needn't have one. Such a field tilts a slab's levels, and makes its energy depend on its thickness. So its figures are unreliable, and none is given as a value."], "on_the_method": {"known_error": "None applies, since it gives no value."}}, "run_times": {"this_property": ["The learned potential PET-OMat, first guess at the structure, which DFT may not use (7 atoms): 11 s on 4 vCPUs (AMD EPYC).", "The learned potential PET-OMat, screening and relaxations of candidate slabs, 5 runs (at most 128 atoms): from 48 s (1 face) to 2.8 min (13 faces) on 16 vCPUs, summing to 6.4 min.", "r²SCAN+rVV10 single point, 30 runs: from 8 s (14 atoms, 90 k-points) to 9.7 min (56 atoms, 50 k-points, cell with vacuum) on 16 vCPUs, summing to 58 min.", "r²SCAN+rVV10 single point, 6 runs: from 27 s to 66 s (both of those: 7 atoms, 60 k-points) on 4 vCPUs (Intel Xeon), summing to 4.3 min.", "r²SCAN+rVV10 relaxation in a fixed cell, 2 runs (cell with vacuum): 78 s (42 atoms, 6 k-points, 5 steps) and 2.8 min (56 atoms, 8 k-points, 6 steps) on 16 vCPUs (Intel Xeon).", "r²SCAN+rVV10 single point with band energies (56 atoms, 15 k-points, bands at 22 k-points, cell with vacuum): 1.7 min on 16 vCPUs (AMD EPYC).", "r²SCAN+rVV10 single point with band energies, 2 runs (7 atoms, bands at 1 k-point): 22 s (36 k-points) and 26 s (48 k-points) on 4 vCPUs (Intel Xeon).", "HSE06 single point with band energies (7 atoms, 48 k-points, bands at 3 k-points): 27 s on 16 vCPUs (AMD EPYC).", "HSE06 single point (42 atoms, 6 k-points, cell with vacuum): 2.9 min on 16 vCPUs (Intel Xeon).", "Together these used 20 vCPU-hours.", "These runs were for 10 cuts of its faces together."]}}